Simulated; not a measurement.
{"pair": "Xe–Xe", "atomic_numbers": [54, 54], "series": ["Short-range repulsion between Xe and another atom", "Short-range repulsion between two atoms of one element"], "about": "The energy of two neutral atoms as they're pushed together, over that of the separate atoms in the same method. It sets how an ion scatters and slows in plasma etching, sputtering and implantation. Each value is that of the lowest electronic state found with the nuclei at rest. A real collision can be too fast to stay in that state, and can eject electrons, and in a solid the neighbours change the last few eV.", "method": "All-electron calculations in PySCF, spin-unrestricted, with scalar relativity (spin-free X2C), Gaussian nuclei, density fitting and no spin–orbit coupling. The basis is Dyall's uncontracted all-electron triple-zeta one, to which we added even-tempered diffuse functions, and d and f functions in its gaps. It has no counterpoise correction. Of the functionals, r²SCAN is the main one, and only ωB97M-V has a term for dispersion.", "search": "At each distance r²SCAN searched the spins and the numbers of filled σ, π, δ and φ orbitals, in the like double-zeta basis, with real orbitals and the symmetry C2v. It moved one electron at a time, tried the neighbouring distances' configurations and orbitals, and tried opposite spins on the two atoms. The other methods ranked up to twelve of its configurations within 2 eV of its lowest, in that basis. Its own lowest few and each of theirs were then run in the triple-zeta basis, where each method gives its lowest. They all start from r²SCAN's orbitals, so they can miss a state that it puts higher or lacks, as where Hartree–Fock would part the two spins further, or slide into another of the same symmetry. No solution's stability was tested, so one may be a saddle point, and too high. For each free atom, up to eight within 2 eV were run in every method. A d-block atom was also run from every high-spin filling of its s and d orbitals, and of their hybrids. Under about 100 eV, Hartree–Fock then made a like search of its own for the pair, and gives the lower of its two results. MP2 and CCSD(T) weren't run on that search's states.", "correlated_methods": "CCSD(T) is unrestricted MP2 in the triple-zeta basis, plus the difference between CCSD(T) and MP2 in the double-zeta one, without its highest empty orbitals. For the pair it's the lowest over the configurations that are lowest in r²SCAN, ωB97M-V or MP2. A run with an amplitude over 0.6 has broken down, and isn't counted, for the pair or for an atom. CCSD(T) also needs the same Hartree–Fock determinant in both bases. So under 100 eV it isn't given where a jump in the difference between their MP2 correlation energies suggests otherwise, as at about 0.2% of points. MP2 and CCSD(T) correlate the outer 36 of the 108 electrons, and are given only at distances where a gap still lies between those and the rest. In MP2 tests of four heavy pairs that freeze shallow shells, that raised the repulsion by up to 4% at 20 to 110 eV, and by up to 16% at a few eV.", "formulas": "ZBL, Kr–C and Molière aren't calculations of this pair. They're the general screened Coulomb formulas that simulators of sputtering and implantation use, with the last two on Firsov's screening length, as in SDTrimSP's manual (Mutzke et al., report IPP 2019-02).", "numerical_checks": "A sample of 89 pairs was searched again, about twice as widely. Atoms with open d shells are the hardest to search, and there is one such atom in 39 of those pairs, and two in 14. Of the sample's 1845 distances, the second search was over 0.05 eV lower at 5 (at worst by 0.08 eV, for Mg–La at 2.2 Å, or 4% of its energy of 2.11 eV), and the first at 4 (at worst by 0.12 eV, for Br–Zr at 2 Å, or 7.1% of its energy of -1.67 eV). At 24 test geometries of 12 pairs, a much finer grid, exact integrals on the same density, and dropping fewer nearly dependent functions each moved r²SCAN's repulsion by at most 0.004 eV, and at most 0.7%.", "lab_check": "Pairs of noble gases missed our check against 26 curves of 14 pairs, which were fitted to the scattering of fast beams between 1954 and 1974, and mostly come from one review (Leonas, Sov. Phys. Usp. 15, 266 (1973)). At the middles of those curves, from 0.4 to 78 eV, r²SCAN's closest approach is off by a mean 5.4% (the mark was 5%, the signed mean is +3.7% and the worst 13%), CCSD(T)'s by 5.4% and the ZBL formula's by 9.7%. In its changes between pairs, of a mean 0.61 Å, r²SCAN is off by 21% (the mark was a third), with the right sign in 219 of the 222 over 0.1 Å.", "free_atoms_in_r²SCAN": {"Xe": {"spin": 0, "highest_filled_level_eV": -8.59}}, "energies_eV": [{"distance_Å": 0.35, "r²SCAN": 10358.9, "LDA": 10330.3, "PBE0": 10353.9, "ωB97M-V": 10360.7, "Hartree–Fock": 10381.2, "ZBL": 10844.6, "Kr–C": 9870.2, "Molière": 11247.5}, {"distance_Å": 0.4, "r²SCAN": 7232.9, "LDA": 7205.7, "PBE0": 7228.6, "ωB97M-V": 7234.7, "Hartree–Fock": 7259.1, "ZBL": 7460.1, "Kr–C": 6732.4, "Molière": 8025.2}, {"distance_Å": 0.45, "r²SCAN": 5189.4, "LDA": 5166.0, "PBE0": 5186.4, "ωB97M-V": 5191.9, "Hartree–Fock": 5215.2, "ZBL": 5277.5, "Kr–C": 4716.7, "Molière": 5847.0}, {"distance_Å": 0.5, "r²SCAN": 3816.1, "LDA": 3796.2, "PBE0": 3814.3, "ωB97M-V": 3819.0, "Hartree–Fock": 3842.2, "ZBL": 3818.9, "Kr–C": 3378.4, "Molière": 4326.0}, {"distance_Å": 0.6, "r²SCAN": 2115.2, "LDA": 2099.6, "PBE0": 2115.2, "ωB97M-V": 2119.5, "Hartree–Fock": 2143.1, "ZBL": 2107.7, "Kr–C": 1827.0, "Molière": 2446.7}, {"distance_Å": 0.7, "r²SCAN": 1283.5, "LDA": 1270.4, "PBE0": 1283.4, "ωB97M-V": 1286.9, "Hartree–Fock": 1308.3, "ZBL": 1226.3, "Kr–C": 1042.0, "Molière": 1426.7}, {"distance_Å": 0.8, "r²SCAN": 826.2, "LDA": 815.9, "PBE0": 826.0, "ωB97M-V": 829.2, "Hartree–Fock": 843.9, "MP2": 832.2, "CCSD(T)": 835.1, "ZBL": 742.1, "Kr–C": 617.3, "Molière": 849.8}, {"distance_Å": 0.9, "r²SCAN": 539.1, "LDA": 531.2, "PBE0": 538.5, "ωB97M-V": 540.9, "Hartree–Fock": 551.6, "MP2": 542.3, "CCSD(T)": 543.9, "ZBL": 463.3, "Kr–C": 376.0, "Molière": 514.4}, {"distance_Å": 1.0, "r²SCAN": 359.0, "LDA": 352.9, "PBE0": 358.5, "ωB97M-V": 360.3, "Hartree–Fock": 368.1, "MP2": 360.9, "CCSD(T)": 362.3, "ZBL": 297.0, "Kr–C": 233.7, "Molière": 315.2}, {"distance_Å": 1.1, "r²SCAN": 247.0, "LDA": 242.2, "PBE0": 246.5, "ωB97M-V": 248.0, "Hartree–Fock": 253.7, "MP2": 248.3, "CCSD(T)": 249.5, "ZBL": 194.8, "Kr–C": 147.5, "Molière": 195.2}, {"distance_Å": 1.2, "r²SCAN": 175.1, "LDA": 171.2, "PBE0": 174.6, "ωB97M-V": 175.9, "Hartree–Fock": 180.3, "MP2": 175.8, "CCSD(T)": 176.9, "ZBL": 130.4, "Kr–C": 94.16, "Molière": 121.8}, {"distance_Å": 1.3, "r²SCAN": 126.9, "LDA": 123.5, "PBE0": 126.3, "ωB97M-V": 127.5, "Hartree–Fock": 131.2, "MP2": 127.3, "CCSD(T)": 128.3, "ZBL": 88.92, "Kr–C": 60.66, "Molière": 76.58}, {"distance_Å": 1.4, "r²SCAN": 93.33, "LDA": 90.3, "PBE0": 92.8, "ωB97M-V": 93.83, "Hartree–Fock": 96.79, "MP2": 93.28, "CCSD(T)": 94.19, "ZBL": 61.69, "Kr–C": 39.36, "Molière": 48.43}, {"distance_Å": 1.5, "r²SCAN": 69.11, "LDA": 66.51, "PBE0": 68.72, "ωB97M-V": 69.73, "Hartree–Fock": 72.18, "MP2": 68.94, "CCSD(T)": 69.77, "ZBL": 43.46, "Kr–C": 25.7, "Molière": 30.78}, {"distance_Å": 1.6, "r²SCAN": 51.95, "LDA": 49.5, "PBE0": 51.63, "ωB97M-V": 52.23, "Hartree–Fock": 54.68, "MP2": 51.44, "CCSD(T)": 52.18, "ZBL": 31.05, "Kr–C": 16.86, "Molière": 19.65}, {"distance_Å": 1.8, "r²SCAN": 30.19, "LDA": 28.35, "PBE0": 29.87, "ωB97M-V": 30.6, "Hartree–Fock": 32.25, "MP2": 30.09, "CCSD(T)": 30.62, "ZBL": 16.42, "Kr–C": 7.345, "Molière": 8.1}, {"distance_Å": 2.0, "r²SCAN": 17.6, "LDA": 16.15, "PBE0": 17.33, "ωB97M-V": 17.82, "Hartree–Fock": 19.58, "MP2": 17.55, "CCSD(T)": 18.01, "ZBL": 9.029, "Kr–C": 3.242, "Molière": 3.381}, {"distance_Å": 2.2, "r²SCAN": 10.21, "LDA": 9.113, "PBE0": 10.0, "ωB97M-V": 10.31, "Hartree–Fock": 11.65, "MP2": 10.14, "CCSD(T)": 10.5, "ZBL": 5.113, "Kr–C": 1.446, "Molière": 1.425}, {"distance_Å": 2.4, "r²SCAN": 5.901, "LDA": 5.07, "PBE0": 5.738, "ωB97M-V": 5.918, "Hartree–Fock": 6.914, "MP2": 5.809, "CCSD(T)": 6.074, "ZBL": 2.961, "Kr–C": 0.65, "Molière": 0.606}, {"distance_Å": 2.6, "r²SCAN": 3.367, "LDA": 2.747, "PBE0": 3.251, "ωB97M-V": 3.342, "Hartree–Fock": 4.071, "MP2": 3.267, "CCSD(T)": 3.461, "ZBL": 1.743, "Kr–C": 0.294, "Molière": 0.259}, {"distance_Å": 2.8, "r²SCAN": 1.887, "LDA": 1.43, "PBE0": 1.81, "ωB97M-V": 1.843, "Hartree–Fock": 2.373, "MP2": 1.791, "CCSD(T)": 1.931, "ZBL": 1.039, "Kr–C": 0.134, "Molière": 0.112}, {"distance_Å": 3.0, "r²SCAN": 1.033, "LDA": 0.699, "PBE0": 0.987, "ωB97M-V": 0.983, "Hartree–Fock": 1.369, "MP2": 0.949, "CCSD(T)": 1.049, "ZBL": 0.625, "Kr–C": 0.061, "Molière": 0.048}, {"distance_Å": 3.25, "r²SCAN": 0.464, "LDA": 0.244, "PBE0": 0.446, "ωB97M-V": 0.418, "Hartree–Fock": 0.679, "MP2": 0.401, "CCSD(T)": 0.465, "ZBL": 0.334, "Kr–C": 0.023, "Molière": 0.017}, {"distance_Å": 3.5, "r²SCAN": 0.194, "LDA": 0.05, "PBE0": 0.191, "ωB97M-V": 0.155, "Hartree–Fock": 0.331, "MP2": 0.147, "CCSD(T)": 0.189, "ZBL": 0.181, "Kr–C": 0.009, "Molière": 0.006}, {"distance_Å": 3.75, "r²SCAN": 0.071, "LDA": -0.022, "PBE0": 0.076, "ωB97M-V": 0.041, "Hartree–Fock": 0.16, "MP2": 0.037, "CCSD(T)": 0.064, "ZBL": 0.098, "Kr–C": 0.003, "Molière": 0.002}, {"distance_Å": 4.0, "r²SCAN": 0.019, "LDA": -0.04, "PBE0": 0.026, "ωB97M-V": -0.004, "Hartree–Fock": 0.076, "MP2": -0.007, "CCSD(T)": 0.01, "ZBL": 0.054, "Kr–C": 0.001, "Molière": 0.001}], "closest_approach": {"about": "The turning point of a head-on collision with that energy in the centre-of-mass frame, by interpolating each method's energies.", "values": [{"energy_eV": 1, "distance_Å": {"r²SCAN": 3.01, "LDA": 2.903, "PBE0": 2.996, "ωB97M-V": 2.995, "Hartree–Fock": 3.112, "MP2": 2.984, "CCSD(T)": 3.015, "ZBL": 2.815, "Kr–C": 2.292, "Molière": 2.283}, "formulas'_errors_in_%_of_r²SCAN's_distance": {"ZBL": -6.5, "Kr–C": -23.9, "Molière": -24.2}, "of_the_methods_but_Hartree–Fock": {"spread_in_%_of_r²SCAN's_distance": 3.7, "against_ZBL": "all stop the atoms farther apart"}}, {"energy_eV": 3, "distance_Å": {"r²SCAN": 2.64, "LDA": 2.572, "PBE0": 2.628, "ωB97M-V": 2.637, "Hartree–Fock": 2.714, "MP2": 2.629, "CCSD(T)": 2.65, "ZBL": 2.395, "Kr–C": 2.019, "Molière": 2.028}, "formulas'_errors_in_%_of_r²SCAN's_distance": {"ZBL": -9.3, "Kr–C": -23.5, "Molière": -23.2}, "of_the_methods_but_Hartree–Fock": {"spread_in_%_of_r²SCAN's_distance": 3.0, "against_ZBL": "all stop the atoms farther apart"}}, {"energy_eV": 10, "distance_Å": {"r²SCAN": 2.208, "LDA": 2.168, "PBE0": 2.2, "ωB97M-V": 2.211, "Hartree–Fock": 2.259, "MP2": 2.205, "CCSD(T)": 2.218, "ZBL": 1.965, "Kr–C": 1.725, "Molière": 1.752}, "formulas'_errors_in_%_of_r²SCAN's_distance": {"ZBL": -11.0, "Kr–C": -21.9, "Molière": -20.6}, "of_the_methods_but_Hartree–Fock": {"spread_in_%_of_r²SCAN's_distance": 2.3, "against_ZBL": "all stop the atoms farther apart"}}, {"energy_eV": 30, "distance_Å": {"r²SCAN": 1.802, "LDA": 1.78, "PBE0": 1.798, "ωB97M-V": 1.807, "Hartree–Fock": 1.828, "MP2": 1.801, "CCSD(T)": 1.808, "ZBL": 1.61, "Kr–C": 1.464, "Molière": 1.506}, "formulas'_errors_in_%_of_r²SCAN's_distance": {"ZBL": -10.7, "Kr–C": -18.8, "Molière": -16.5}, "of_the_methods_but_Hartree–Fock": {"spread_in_%_of_r²SCAN's_distance": 1.6, "against_ZBL": "all stop the atoms farther apart"}}, {"energy_eV": 100, "distance_Å": {"r²SCAN": 1.377, "LDA": 1.367, "PBE0": 1.375, "ωB97M-V": 1.379, "Hartree–Fock": 1.389, "MP2": 1.377, "CCSD(T)": 1.38, "ZBL": 1.269, "Kr–C": 1.186, "Molière": 1.242}, "formulas'_errors_in_%_of_r²SCAN's_distance": {"ZBL": -7.9, "Kr–C": -13.9, "Molière": -9.8}, "of_the_methods_but_Hartree–Fock": {"spread_in_%_of_r²SCAN's_distance": 1.0, "against_ZBL": "all stop the atoms farther apart"}}, {"energy_eV": 300, "distance_Å": {"r²SCAN": 1.047, "LDA": 1.042, "PBE0": 1.047, "ωB97M-V": 1.048, "Hartree–Fock": 1.054, "MP2": 1.048, "CCSD(T)": 1.05, "ZBL": 0.998, "Kr–C": 0.947, "Molière": 1.01}, "formulas'_errors_in_%_of_r²SCAN's_distance": {"ZBL": -4.7, "Kr–C": -9.5, "Molière": -3.5}, "of_the_methods_but_Hartree–Fock": {"spread_in_%_of_r²SCAN's_distance": 0.7, "against_ZBL": "all stop the atoms farther apart"}}, {"energy_eV": 1000, "distance_Å": {"r²SCAN": 0.756, "LDA": 0.753, "PBE0": 0.756, "ωB97M-V": 0.757, "Hartree–Fock": 0.761, "ZBL": 0.74, "Kr–C": 0.708, "Molière": 0.768}, "formulas'_errors_in_%_of_r²SCAN's_distance": {"ZBL": -2.1, "Kr–C": -6.4, "Molière": 1.6}, "of_the_methods_but_Hartree–Fock": {"spread_in_%_of_r²SCAN's_distance": 0.5, "against_ZBL": "all stop the atoms farther apart"}}, {"energy_eV": 3000, "distance_Å": {"r²SCAN": 0.539, "LDA": 0.538, "PBE0": 0.539, "ωB97M-V": 0.54, "Hartree–Fock": 0.541, "ZBL": 0.539, "Kr–C": 0.519, "Molière": 0.563}, "formulas'_errors_in_%_of_r²SCAN's_distance": {"ZBL": 0.0, "Kr–C": -3.9, "Molière": 4.5}, "of_the_methods_but_Hartree–Fock": {"spread_in_%_of_r²SCAN's_distance": 0.2, "against_ZBL": "they disagree on the sign"}}]}, "momentum_transfer_cross_section": {"about": "The classical scattering integral of 1 − cos θ over the impact area, at that energy in the centre-of-mass frame, by our own quadrature. A calculated curve counts only where it's positive, so the pair's attraction is left out. The nuclear stopping is the energy that the moving atom loses to one at rest, integrated over the impact area, and so is that area times half its loss in a head-on collision. It's for the elements' mean masses, and leaves out electronic stopping.", "values": [{"energy_eV": 100, "area_Å²": {"r²SCAN": 7.06, "LDA": 6.94, "PBE0": 7.04, "ωB97M-V": 7.09, "Hartree–Fock": 7.21, "MP2": 7.05, "CCSD(T)": 7.09, "ZBL": 5.82, "Kr–C": 5.02, "Molière": 5.43}, "formulas'_errors_in_%_of_r²SCAN's_area": {"ZBL": -17.6, "Kr–C": -29.0, "Molière": -23.1}, "nuclear_stopping": {"Xe on Xe": {"energy_in_the_laboratory_eV": 200, "eV_Å²": {"r²SCAN": 706.0, "ZBL": 582.0}}}}, {"energy_eV": 300, "area_Å²": {"r²SCAN": 4.15, "LDA": 4.11, "PBE0": 4.15, "ωB97M-V": 4.16, "Hartree–Fock": 4.21, "MP2": 4.16, "CCSD(T)": 4.17, "ZBL": 3.67, "Kr–C": 3.28, "Molière": 3.68}, "formulas'_errors_in_%_of_r²SCAN's_area": {"ZBL": -11.8, "Kr–C": -21.0, "Molière": -11.4}, "nuclear_stopping": {"Xe on Xe": {"energy_in_the_laboratory_eV": 600, "eV_Å²": {"r²SCAN": 1250.0, "ZBL": 1100.0}}}}, {"energy_eV": 1000, "area_Å²": {"r²SCAN": 2.22, "LDA": 2.2, "PBE0": 2.22, "ωB97M-V": 2.22, "Hartree–Fock": 2.25, "ZBL": 2.08, "Kr–C": 1.9, "Molière": 2.21}, "formulas'_errors_in_%_of_r²SCAN's_area": {"ZBL": -6.4, "Kr–C": -14.5, "Molière": -0.3}, "nuclear_stopping": {"Xe on Xe": {"energy_in_the_laboratory_eV": 2000, "eV_Å²": {"r²SCAN": 2220.0, "ZBL": 2080.0}}}}, {"energy_eV": 3000, "area_Å²": {"r²SCAN": 1.16, "LDA": 1.15, "PBE0": 1.16, "ωB97M-V": 1.16, "Hartree–Fock": 1.17, "ZBL": 1.15, "Kr–C": 1.06, "Molière": 1.25}, "formulas'_errors_in_%_of_r²SCAN's_area": {"ZBL": -1.0, "Kr–C": -8.8, "Molière": 8.3}, "nuclear_stopping": {"Xe on Xe": {"energy_in_the_laboratory_eV": 6000, "eV_Å²": {"r²SCAN": 3470.0, "ZBL": 3440.0}}}}]}, "electronic_states": {"about": "In r²SCAN. The screening is the energy as a share of the bare nuclei's repulsion. The spin is the excess of electrons with one spin over those with the other, or 2S. Where S² is well over S(S + 1), the determinant mixes several spin states, and its spin needn't be the true ground state's. Other methods' spins are given where their lowest configuration's differs. A dipole is positive if the second atom's end is. The next configuration's energy is over the lowest's, and is given only where one that was run lies within 1 eV. It has to differ in its numbers of σ, π, δ or φ electrons, or of doubly filled orbitals.", "values": [{"distance_Å": 0.35, "screening": 0.0863, "electrons": "39 σ, 44 π, 21 δ, 4 φ", "spin": 2, "S²": 2.0, "highest_filled_level_eV": -2.77, "next_configuration_eV": 0.47, "starts_tried": 18}, {"distance_Å": 0.4, "screening": 0.0689, "electrons": "38 σ, 46 π, 20 δ, 4 φ", "spin": 2, "S²": 2.01, "highest_filled_level_eV": -4.17, "starts_tried": 10}, {"distance_Å": 0.45, "screening": 0.0556, "electrons": "38 σ, 46 π, 20 δ, 4 φ", "spin": 2, "S²": 2.0, "highest_filled_level_eV": -4.76, "starts_tried": 12}, {"distance_Å": 0.5, "screening": 0.0454, "electrons": "38 σ, 46 π, 20 δ, 4 φ", "spin": 2, "S²": 2.0, "highest_filled_level_eV": -7.91, "starts_tried": 14}, {"distance_Å": 0.6, "screening": 0.0302, "electrons": "40 σ, 46 π, 20 δ, 2 φ", "spin": 2, "S²": 3.01, "highest_filled_level_eV": -5.84, "spin_in_other_methods": {"LDA": 4, "PBE0": 4, "ωB97M-V": 4, "Hartree–Fock": 4}, "next_configuration_eV": 0.69, "starts_tried": 25}, {"distance_Å": 0.7, "screening": 0.0214, "electrons": "40 σ, 48 π, 20 δ", "spin": 0, "S²": 0.0, "highest_filled_level_eV": -5.15, "starts_tried": 22}, {"distance_Å": 0.8, "screening": 0.0157, "electrons": "42 σ, 48 π, 18 δ", "spin": 6, "S²": 12.01, "highest_filled_level_eV": -4.0, "spin_in_other_methods": {"LDA": 4}, "next_configuration_eV": 0.11, "starts_tried": 28}, {"distance_Å": 0.9, "screening": 0.0116, "electrons": "43 σ, 48 π, 17 δ", "spin": 2, "S²": 2.0, "highest_filled_level_eV": -3.07, "spin_in_other_methods": {"Hartree–Fock": 0, "MP2": 0, "CCSD(T)": 0}, "next_configuration_eV": 0.46, "starts_tried": 23}, {"distance_Å": 1.0, "screening": 0.00855, "electrons": "43 σ, 48 π, 17 δ", "spin": 2, "S²": 2.0, "highest_filled_level_eV": -3.02, "next_configuration_eV": 0.48, "starts_tried": 21}, {"distance_Å": 1.1, "screening": 0.00647, "electrons": "42 σ, 48 π, 18 δ", "spin": 2, "S²": 2.0, "highest_filled_level_eV": -2.24, "next_configuration_eV": 0.54, "starts_tried": 18}, {"distance_Å": 1.2, "screening": 0.00501, "electrons": "42 σ, 48 π, 18 δ", "spin": 2, "S²": 2.0, "highest_filled_level_eV": -2.15, "next_configuration_eV": 0.57, "starts_tried": 17}, {"distance_Å": 1.3, "screening": 0.00393, "electrons": "42 σ, 48 π, 18 δ", "spin": 2, "S²": 2.01, "highest_filled_level_eV": -1.93, "next_configuration_eV": 0.46, "starts_tried": 17}, {"distance_Å": 1.4, "screening": 0.00311, "electrons": "43 σ, 48 π, 17 δ", "spin": 2, "S²": 2.0, "highest_filled_level_eV": -2.45, "next_configuration_eV": 0.03, "starts_tried": 18}, {"distance_Å": 1.5, "screening": 0.00247, "electrons": "43 σ, 48 π, 17 δ", "spin": 2, "S²": 2.0, "highest_filled_level_eV": -2.49, "spin_in_other_methods": {"MP2": 0, "CCSD(T)": 0}, "next_configuration_eV": 0.54, "starts_tried": 15}, {"distance_Å": 1.6, "screening": 0.00198, "electrons": "43 σ, 48 π, 17 δ", "spin": 2, "S²": 2.0, "highest_filled_level_eV": -2.19, "spin_in_other_methods": {"LDA": 0, "ωB97M-V": 0, "MP2": 0, "CCSD(T)": 0}, "next_configuration_eV": 0.37, "starts_tried": 16}, {"distance_Å": 1.8, "screening": 0.00129, "electrons": "44 σ, 48 π, 16 δ", "spin": 2, "S²": 2.0, "highest_filled_level_eV": -2.52, "next_configuration_eV": 0.33, "starts_tried": 14}, {"distance_Å": 2.0, "screening": 0.000838, "electrons": "44 σ, 48 π, 16 δ", "spin": 0, "S²": 0.0, "highest_filled_level_eV": -2.59, "starts_tried": 12}, {"distance_Å": 2.2, "screening": 0.000535, "electrons": "44 σ, 48 π, 16 δ", "spin": 0, "S²": 0.0, "highest_filled_level_eV": -3.59, "starts_tried": 6}, {"distance_Å": 2.4, "screening": 0.000337, "electrons": "44 σ, 48 π, 16 δ", "spin": 0, "S²": 0.0, "highest_filled_level_eV": -4.63, "starts_tried": 5}, {"distance_Å": 2.6, "screening": 0.000209, "electrons": "44 σ, 48 π, 16 δ", "spin": 0, "S²": 0.0, "highest_filled_level_eV": -5.54, "starts_tried": 5}, {"distance_Å": 2.8, "screening": 0.000126, "electrons": "44 σ, 48 π, 16 δ", "spin": 0, "S²": 0.0, "highest_filled_level_eV": -6.28, "starts_tried": 5}, {"distance_Å": 3.0, "screening": 7.38e-05, "electrons": "44 σ, 48 π, 16 δ", "spin": 0, "S²": 0.0, "highest_filled_level_eV": -6.85, "starts_tried": 5}, {"distance_Å": 3.25, "screening": 3.59e-05, "electrons": "44 σ, 48 π, 16 δ", "spin": 0, "S²": 0.0, "highest_filled_level_eV": -7.39, "starts_tried": 5}, {"distance_Å": 3.5, "screening": 1.62e-05, "electrons": "44 σ, 48 π, 16 δ", "spin": 0, "S²": 0.0, "highest_filled_level_eV": -7.76, "starts_tried": 5}, {"distance_Å": 3.75, "screening": 6.34e-06, "electrons": "44 σ, 48 π, 16 δ", "spin": 0, "S²": 0.0, "highest_filled_level_eV": -8.02, "starts_tried": 5}, {"distance_Å": 4.0, "screening": 1.81e-06, "electrons": "44 σ, 48 π, 16 δ", "spin": 0, "S²": 0.0, "highest_filled_level_eV": -8.2, "starts_tried": 5}]}, "convergence_with_the_basis": [{"distance_Å": 0.5, "r²SCAN_eV": {"double_zeta": 3878.7, "triple_zeta": 3816.1, "quadruple_zeta": 3783.1}, "triple_over_quadruple_in_%": 0.9}, {"distance_Å": 1.1, "r²SCAN_eV": {"double_zeta": 250.7, "triple_zeta": 247.0, "quadruple_zeta": 245.7}, "triple_over_quadruple_in_%": 0.5}, {"distance_Å": 1.8, "r²SCAN_eV": {"double_zeta": 30.46, "triple_zeta": 30.19, "quadruple_zeta": 30.04}, "triple_over_quadruple_in_%": 0.5}, {"distance_Å": 2.6, "r²SCAN_eV": {"double_zeta": 3.386, "triple_zeta": 3.367, "quadruple_zeta": 3.351}, "triple_over_quadruple_in_%": 0.5}], "against_VASP": {"about": "How close VASP's PAW files can come. These are other runs than those above: r²SCAN without spin and with Fermi smearing of 0.3 eV, for the pair and its atoms, so that both codes treat spin and occupations alike. The values are free energies. VASP had its PBE-made files, a cubic box of 11 Å and the stated cutoff. Its error is against PySCF with all electrons, and includes those of its frozen cores, its overlapping spheres, its cutoff and its box, and that of PySCF's basis. The box's reached 3.5% in tests with Cs, at 3 eV. VASP's error is given as a percentage only where the all-electron repulsion is over 3 eV. A null is a run that didn't converge or finish, as VASP's may not where its spheres overlap far.", "values": [{"distance_Å": 1.1, "all_electrons_eV": 246.9, "VASP_eV": {"Xe at 400 eV": 187.0, "Xe_sv_GW at 900 eV": 273.2}, "error_in_%": {"Xe at 400 eV": -24.2, "Xe_sv_GW at 900 eV": 10.6}}, {"distance_Å": 1.2, "all_electrons_eV": 175.0, "VASP_eV": {"Xe at 400 eV": 151.7, "Xe_sv_GW at 900 eV": 192.1}, "error_in_%": {"Xe at 400 eV": -13.4, "Xe_sv_GW at 900 eV": 9.8}}, {"distance_Å": 1.3, "all_electrons_eV": 126.7, "VASP_eV": {"Xe at 400 eV": 119.4, "Xe_sv_GW at 900 eV": 136.0}, "error_in_%": {"Xe at 400 eV": -5.8, "Xe_sv_GW at 900 eV": 7.3}}, {"distance_Å": 1.4, "all_electrons_eV": 93.03, "VASP_eV": {"Xe at 400 eV": 92.43, "Xe_sv_GW at 900 eV": 96.98}, "error_in_%": {"Xe at 400 eV": -0.6, "Xe_sv_GW at 900 eV": 4.3}}, {"distance_Å": 1.5, "all_electrons_eV": 68.98, "VASP_eV": {"Xe at 400 eV": 70.94, "Xe_sv_GW at 900 eV": 70.2}, "error_in_%": {"Xe at 400 eV": 2.8, "Xe_sv_GW at 900 eV": 1.8}}, {"distance_Å": 1.6, "all_electrons_eV": 51.74, "VASP_eV": {"Xe at 400 eV": 54.41, "Xe_sv_GW at 900 eV": 51.95}, "error_in_%": {"Xe at 400 eV": 5.2, "Xe_sv_GW at 900 eV": 0.4}}, {"distance_Å": 1.8, "all_electrons_eV": 29.98, "VASP_eV": {"Xe at 400 eV": 32.34, "Xe_sv_GW at 900 eV": 29.88}, "error_in_%": {"Xe at 400 eV": 7.9, "Xe_sv_GW at 900 eV": -0.3}}, {"distance_Å": 2.0, "all_electrons_eV": 17.54, "VASP_eV": {"Xe at 400 eV": 19.03, "Xe_sv_GW at 900 eV": 17.49}, "error_in_%": {"Xe at 400 eV": 8.5, "Xe_sv_GW at 900 eV": -0.3}}, {"distance_Å": 2.2, "all_electrons_eV": 10.21, "VASP_eV": {"Xe at 400 eV": 11.0, "Xe_sv_GW at 900 eV": 10.19}, "error_in_%": {"Xe at 400 eV": 7.7, "Xe_sv_GW at 900 eV": -0.2}}, {"distance_Å": 2.4, "all_electrons_eV": 5.901, "VASP_eV": {"Xe at 400 eV": 6.283, "Xe_sv_GW at 900 eV": 5.887}, "error_in_%": {"Xe at 400 eV": 6.5, "Xe_sv_GW at 900 eV": -0.2}}]}, "run_times": ["a free atom's levels in PySCF, in r²SCAN and then Hartree–Fock, to choose its frozen core (1 atoms): 4 s on 16 vCPUs (AMD EPYC).", "all-electron runs of a free atom in PySCF: a search of its configurations in r²SCAN, and then LDA, PBE0, ωB97M-V, Hartree–Fock, MP2 and CCSD(T) (1 atoms): 33 s on 16 vCPUs (AMD EPYC).", "all-electron runs of the pair at each distance in PySCF: a search of its configurations in r²SCAN, and then LDA, PBE0, ωB97M-V, Hartree–Fock, MP2 and CCSD(T) (2 atoms): 7,712 s on 32 vCPUs (AMD EPYC).", "a search of the pair's configurations, in all-electron Hartree–Fock in PySCF (2 atoms): 1,236 s on 32 vCPUs (AMD EPYC).", "all-electron r²SCAN single points without spin in PySCF, of the pair and its atoms (2 atoms): 214 s on 16 vCPUs (AMD EPYC)."]}